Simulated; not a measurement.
{"material": "amorphous SiO₂/largely crystalline HfO₂ with an oxide layer of 75% Ga and 25% Be", "family": "dipole layers between amorphous silica and largely crystalline hafnia", "design": {"dopant": "Be", "codopant": "Ga", "share": 75}, "added_cations_1e14_per_cm2": {"Be": 1.81, "Ga": 5.44}, "method": "Learned potentials made this structure. NEP89 quenched the two films, and PET-MAD relaxed them, and then, with every mass set to 25 u, melted the middle of the stack at 5000 K, held it at 3200 K for 4.5 ps, cooled it to 1400 K in 9 ps and then to 100 K, and relaxed it. r²SCAN at 500 eV (PAW, Γ point, dipole correction) then relaxed it for up to 12 steps, towards 0.12 eV/Å. Atoms tagged 0 stayed where the potentials put them, and those tagged 2 moved as one body. The undoped stacks' and crystalline oxides' values were calculated beforehand in the DFT code, with the same PAW files. A threshold shift is the vacuum step of a blank, which is the same stack with a layer of HfO₂, less this stack's.", "check_against_measurements": "This method missed its check: for six elements, differences between mean shifts were 0.32 V off, where 0.25 was allowed and predicting no change gives 0.44. That supports a large change's direction, and not its size. The other quantities are unchecked. No measured shift was compared for Be. No measured shift was compared for Ga.", "limits": "There is no silicon channel, gate metal or fixed charge, and the layer was put at the interface by hand. The potentials have no explicit long-range electrostatics. PET-MAD's energies favour large dipoles more than r²SCAN's do, so it probably exaggerates differences between layers. The slab's free faces can set its gap. The melt's height is fixed by an assumed volume for each oxide, which the added thickness mostly repeats.", "note": "This is one small glass. Its step scatters from glass to glass by 0.6 to 1.2 V, depending on the layer, so only the mean of many is a prediction. A state's shares are as the DFT code divides it among the atoms, and another division would give other shares.", "zero_of_the_shifts": "The blank only adds HfO₂ to HfO₂, which should shift nothing, yet its vacuum step lies 0.26 ± 0.05 V from that of the stack with no layer, for an unknown cause. So the zero of these shifts is unsure by about that much, and those from the blank were mostly more negative than the measured ones.", "threshold_shift_of_all_cells_V": {"mean": 0.163, "standard_error": 0.08, "cells": 128, "mean_from_the_stack_with_no_layer": 0.428}, "r2SCAN": {"vacuum_step_hafnia_less_silica_eV": -1.683, "slab_gap_eV": 3.929, "highest_filled_state_shares": {"O": 0.95, "Si": 0.0, "Hf": 0.05, "Ga": 0.0, "Be": 0.0}, "lowest_empty_state_shares": {"O": 0.52, "Si": 0.02, "Hf": 0.24, "Ga": 0.22, "Be": 0.01}, "threshold_shift_V": 0.056, "largest_force_left_eV_per_angstrom": 0.102, "dopants": {"Be": {"effective_coordination_number": 3.4, "oxygen_bond_angstrom": 1.574, "share_of_its_oxygens_on_Si": 0.6, "share_of_its_oxygens_on_Hf": 0.4}, "Ga": {"effective_coordination_number": 4.14, "oxygen_bond_angstrom": 1.874, "share_of_its_oxygens_on_Si": 0.48, "share_of_its_oxygens_on_Hf": 0.62}}, "Si_O_Si_bridges": 40, "oxygens_on_one_Si": 16, "O_O_bonds": 0}, "structure_from_the_learned_potentials": {"cell_angstrom": [10.5, 10.5, 29.0], "elements": "O O O Si O Si Si Si O O O O O O Si O Si Si O O O O O O Si O Si O O Si Si Si O Si O O O Si Si O O O O O O O O Si O O O Si O Si O O O O O O Si O Si O Si O Si O Si O Si O O O O O O O Hf O O O O O O Hf Hf Hf O Hf O Hf O O Hf O O O O O O O O O O Hf O O Hf O O O O Hf O Hf Hf O O O O Hf O Hf O O Hf O O O Hf Hf O O Hf Hf Hf Hf O Hf Hf O O Hf O O Ga O O O O Ga O O O Be O Be Ga Ga O Ga Ga", "tags": "1010001111111110011110001100010101011111001110111010111000000010011100001121121121221222111112221212112112221122111122222121122111112122222122211111111111111111111", "positions_angstrom": [[4.023, 8.362, 10.98], [4.009, 0.845, 6.075], [5.615, 6.032, 17.649], [4.506, 9.771, 6.19], [3.148, 3.468, 6.542], [2.521, 4.906, 7.139], [3.331, 4.742, 10.075], [9.219, 2.98, 9.565], [3.736, 0.586, 10.714], [10.484, 4.762, 12.384], [1.635, 2.772, 12.613], [10.394, 9.959, 12.052], [1.856, 4.826, 10.729], [7.313, 5.467, 13.546], [7.192, 2.154, 11.384], [4.399, 2.02, 8.435], [7.486, 9.611, 6.381], [4.434, 1.898, 10.031], [6.656, 2.742, 12.758], [5.975, 1.862, 10.402], [5.126, 10.066, 12.78], [7.993, 0.663, 6.24], [10.472, 0.589, 6.624], [8.596, 8.468, 5.967], [4.66, 9.844, 11.248], [8.047, 9.245, 12.904], [9.773, 7.464, 6.523], [3.448, 8.718, 5.479], [9.188, 4.302, 8.652], [10.134, 9.182, 16.19], [3.411, 1.947, 7.138], [6.19, 6.659, 13.45], [0.634, 7.739, 5.633], [1.103, 2.197, 14.042], [2.069, 1.305, 7.796], [2.199, 8.933, 12.704], [1.729, 6.014, 14.172], [8.804, 9.887, 11.65], [0.272, 6.002, 13.374], [8.087, 3.277, 10.652], [2.666, 6.396, 6.431], [0.243, 10.16, 9.02], [8.86, 8.927, 10.298], [3.737, 3.251, 10.526], [1.48, 3.22, 15.304], [9.349, 5.873, 6.45], [5.905, 9.777, 10.16], [0.806, 8.612, 11.971], [0.884, 8.1, 10.426], [8.902, 1.745, 8.518], [3.394, 8.424, 15.392], [9.834, 4.478, 7.164], [4.37, 5.741, 10.767], [0.915, 3.751, 11.505], [0.121, 2.867, 10.4], [1.863, 9.152, 7.319], [10.144, 7.732, 8.1], [6.03, 9.548, 5.608], [9.42, 3.087, 6.358], [0.948, 4.583, 7.313], [9.185, 1.55, 6.918], [3.348, 5.159, 8.496], [5.084, 7.165, 10.668], [7.209, 9.273, 7.944], [2.166, 7.961, 6.204], [10.014, 4.577, 17.252], [10.231, 8.68, 9.427], [6.162, 7.188, 11.911], [1.078, 0.036, 7.68], [4.611, 9.432, 7.788], [5.838, 8.989, 8.742], [5.655, 7.423, 9.131], [2.689, 0.199, 17.934], [6.108, 2.903, 17.442], [1.616, 4.292, 23.469], [5.81, 0.805, 19.751], [3.124, 5.465, 16.348], [4.055, 0.783, 23.519], [6.886, 2.601, 19.398], [4.249, 3.022, 15.834], [1.652, 2.545, 21.512], [8.198, 6.921, 18.507], [1.615, 0.792, 23.465], [6.868, 7.786, 23.47], [3.047, 3.18, 18.266], [5.493, 4.286, 21.996], [0.245, 4.288, 21.993], [8.161, 6.035, 23.093], [5.484, 4.249, 19.782], [1.411, 2.67, 19.376], [0.315, 7.747, 19.86], [3.964, 9.238, 17.184], [4.764, 6.053, 13.897], [4.058, 4.285, 23.52], [5.493, 0.784, 21.997], [9.306, 0.788, 23.521], [6.484, 7.886, 14.596], [1.654, 9.536, 21.511], [3.113, 8.331, 18.709], [9.309, 4.287, 23.519], [10.484, 7.404, 12.706], [0.729, 8.758, 15.138], [9.624, 2.539, 21.703], [0.902, 6.584, 17.476], [6.927, 0.783, 14.924], [8.159, 9.534, 23.095], [9.629, 9.54, 21.706], [4.376, 2.534, 21.706], [6.682, 9.534, 19.378], [0.82, 2.006, 17.594], [6.903, 6.037, 21.51], [9.627, 6.037, 21.7], [7.664, 5.528, 16.146], [4.489, 4.339, 17.394], [7.939, 4.389, 18.91], [10.122, 6.064, 18.826], [8.158, 2.536, 23.096], [4.378, 9.534, 21.703], [6.904, 9.531, 21.512], [6.868, 4.289, 23.466], [1.617, 7.785, 23.463], [7.233, 7.393, 16.637], [1.654, 6.033, 21.507], [0.98, 5.188, 16.058], [9.485, 0.151, 15.999], [4.378, 6.034, 21.703], [0.242, 0.79, 21.996], [0.611, 0.767, 19.821], [8.36, 9.808, 18.589], [4.382, 0.516, 16.211], [1.522, 9.304, 19.286], [9.596, 0.819, 18.055], [9.309, 7.785, 23.516], [5.936, 8.912, 17.487], [0.245, 7.786, 21.991], [5.496, 7.784, 21.996], [2.909, 6.034, 23.092], [2.908, 2.536, 23.094], [4.058, 7.784, 23.52], [6.621, 5.944, 19.406], [2.909, 9.533, 23.094], [6.901, 2.535, 21.513], [6.865, 0.785, 23.466], [2.672, 1.772, 16.55], [8.164, 0.851, 11.431], [2.048, 0.908, 14.669], [8.671, 1.673, 15.071], [8.611, 1.804, 19.457], [0.3, 9.475, 17.68], [9.897, 5.628, 14.711], [8.546, 2.174, 16.896], [2.153, 9.535, 14.38], [8.058, 3.509, 14.805], [0.4, 4.317, 19.793], [10.072, 1.826, 13.916], [8.357, 5.14, 14.772], [8.938, 8.115, 16.174], [7.208, 3.854, 13.556], [8.268, 3.981, 17.04], [5.701, 1.771, 15.929], [5.846, 7.767, 19.931], [3.383, 6.598, 14.864], [6.591, 9.741, 13.804]]}, "structure_after_r2SCAN": {"cell_angstrom": [10.5, 10.5, 29.0], "elements": "O O O Si O Si Si Si O O O O O O Si O Si Si O O O O O O Si O Si O O Si Si Si O Si O O O Si Si O O O O O O O O Si O O O Si O Si O O O O O O Si O Si O Si O Si O Si O Si O O O O O O O Hf O O O O O O Hf Hf Hf O Hf O Hf O O Hf O O O O O O O O O O Hf O O Hf O O O O Hf O Hf Hf O O O O Hf O Hf O O Hf O O O Hf Hf O O Hf Hf Hf Hf O Hf Hf O O Hf O O Ga O O O O Ga O O O Be O Be Ga Ga O Ga Ga", "tags": "1010001111111110011110001100010101011111001110111010111000000010011100001121121121221222111112221212112112221122111122222121122111112122222122211111111111111111111", "positions_angstrom": [[3.942, 8.368, 10.887], [4.009, 0.845, 6.075], [5.347, 5.86, 17.578], [4.506, 9.771, 6.19], [3.148, 3.468, 6.542], [2.521, 4.906, 7.139], [3.288, 4.725, 10.076], [9.204, 2.973, 9.552], [3.702, 0.596, 10.683], [10.341, 4.66, 12.316], [1.479, 2.673, 12.616], [10.346, 9.867, 12.099], [1.818, 4.771, 10.758], [7.114, 5.369, 13.516], [7.195, 2.102, 11.354], [4.399, 2.02, 8.435], [7.486, 9.611, 6.381], [4.429, 1.9, 10.023], [6.633, 2.62, 12.743], [5.974, 1.843, 10.369], [5.0, 10.01, 12.748], [7.993, 0.663, 6.24], [10.472, 0.589, 6.624], [8.596, 8.468, 5.967], [4.593, 9.831, 11.2], [7.956, 9.227, 12.899], [9.773, 7.464, 6.523], [3.448, 8.718, 5.479], [9.188, 4.302, 8.652], [9.895, 9.039, 16.106], [3.411, 1.947, 7.138], [6.002, 6.577, 13.424], [0.634, 7.739, 5.633], [0.863, 2.076, 14.002], [2.069, 1.305, 7.796], [2.118, 8.74, 12.718], [1.529, 5.861, 14.12], [8.762, 9.839, 11.658], [0.087, 5.897, 13.315], [8.082, 3.256, 10.656], [2.666, 6.396, 6.431], [0.243, 10.16, 9.02], [8.841, 8.903, 10.292], [3.735, 3.248, 10.53], [1.201, 3.078, 15.285], [9.349, 5.873, 6.45], [5.88, 9.768, 10.165], [0.724, 8.499, 11.961], [0.851, 8.064, 10.405], [8.902, 1.745, 8.518], [3.17, 8.25, 15.385], [9.834, 4.478, 7.164], [4.296, 5.75, 10.768], [0.847, 3.685, 11.486], [0.117, 2.812, 10.341], [1.863, 9.152, 7.319], [10.144, 7.732, 8.1], [6.03, 9.548, 5.608], [9.42, 3.087, 6.358], [0.948, 4.583, 7.313], [9.185, 1.55, 6.918], [3.348, 5.159, 8.496], [5.014, 7.165, 10.634], [7.209, 9.273, 7.944], [2.166, 7.961, 6.204], [9.74, 4.43, 17.168], [10.213, 8.682, 9.418], [6.039, 7.181, 11.919], [1.078, 0.036, 7.68], [4.611, 9.432, 7.788], [5.838, 8.989, 8.742], [5.655, 7.423, 9.131], [2.374, 0.038, 17.872], [5.808, 2.715, 17.376], [1.298, 4.104, 23.4], [5.49, 0.627, 19.682], [2.868, 5.311, 16.299], [3.737, 0.595, 23.45], [6.596, 2.414, 19.321], [3.961, 2.871, 15.773], [1.333, 2.357, 21.444], [7.931, 6.754, 18.471], [1.297, 0.604, 23.397], [6.55, 7.598, 23.401], [2.735, 3.032, 18.202], [5.175, 4.098, 21.927], [-0.074, 4.1, 21.925], [7.843, 5.847, 23.025], [5.19, 4.069, 19.714], [1.112, 2.494, 19.308], [0.005, 7.57, 19.802], [3.668, 9.086, 17.162], [4.578, 5.962, 13.857], [3.74, 4.097, 23.451], [5.174, 0.596, 21.928], [8.987, 0.6, 23.453], [6.302, 7.8, 14.558], [1.335, 9.348, 21.443], [2.845, 8.198, 18.714], [8.99, 4.099, 23.45], [10.34, 7.296, 12.629], [0.532, 8.622, 15.095], [9.306, 2.351, 21.635], [0.641, 6.428, 17.439], [6.691, 0.671, 14.899], [7.841, 9.346, 23.026], [9.311, 9.352, 21.637], [4.058, 2.346, 21.637], [6.378, 9.365, 19.323], [0.515, 1.841, 17.546], [6.585, 5.849, 21.442], [9.309, 5.849, 21.631], [7.426, 5.454, 16.107], [4.212, 4.172, 17.352], [7.635, 4.199, 18.811], [9.843, 5.881, 18.763], [7.84, 2.348, 23.028], [4.059, 9.346, 21.635], [6.586, 9.343, 21.444], [6.549, 4.101, 23.398], [1.299, 7.597, 23.394], [7.002, 7.303, 16.61], [1.336, 5.845, 21.438], [0.731, 5.057, 16.003], [9.255, 0.012, 15.914], [4.06, 5.846, 21.634], [-0.076, 0.602, 21.927], [0.301, 0.576, 19.758], [8.032, 9.607, 18.474], [4.091, 0.36, 16.168], [1.21, 9.127, 19.227], [9.296, 0.633, 18.003], [8.991, 7.597, 23.447], [5.632, 8.754, 17.445], [-0.074, 7.598, 21.922], [5.178, 7.596, 21.928], [2.59, 5.846, 23.023], [2.589, 2.348, 23.026], [3.739, 7.596, 23.451], [6.335, 5.767, 19.328], [2.591, 9.345, 23.025], [6.583, 2.347, 21.445], [6.546, 0.597, 23.398], [2.381, 1.625, 16.512], [8.171, 0.81, 11.383], [1.779, 0.773, 14.626], [8.434, 1.553, 15.032], [8.308, 1.593, 19.416], [-0.002, 9.297, 17.624], [9.678, 5.549, 14.636], [8.259, 2.003, 16.867], [1.97, 9.4, 14.363], [7.867, 3.44, 14.845], [0.092, 4.13, 19.731], [9.819, 1.752, 13.855], [8.147, 5.092, 14.752], [8.708, 7.965, 16.073], [7.052, 3.766, 13.561], [7.995, 3.829, 16.935], [5.401, 1.607, 15.856], [5.56, 7.583, 19.869], [3.167, 6.441, 14.818], [6.449, 9.639, 13.756]]}, "run_times": ["melt and quench of 2 cells with the learned potential PET-MAD, 64 runs (163 atoms): 2,956 to 6,486 s each on 4 vCPUs (AMD EPYC).", "r²SCAN relaxation, 128 runs (163 atoms): 114 to 1,093 s each on 16 vCPUs (AMD EPYC, Intel Xeon).", "HSE06 single point, 4 runs (163 atoms): 380 to 1,127 s each on 16 vCPUs (AMD EPYC, Intel Xeon)."]}